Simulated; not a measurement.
{"formula": "MgSe", "space_group": "P6_3mc", "property": "pair of antisites", "of": {"defect": "Mg and Se on each other's sites", "charge": 0}, "method": {"name": "r²SCAN+rVV10 supercell, relaxed in a fixed cell", "program": "dft", "known_error": "It wasn't checked against measurement; in seven tests a larger cell changed it by up to 0.34 eV, and may change it by more where the two atoms aren't neighbours or leave their sites."}, "notes": ["DFT relaxed at least one pair, and any others may have been relaxed only by a learned potential (PET-OMat).", "Only the neutral defect was calculated, though in a crystal with a gap a charged one may cost less.", "The remaining notes are on the crystal's structure and ground state.", "A real form can lie above another if it is made at high pressure or temperature. DFT can also misrank two forms, as r²SCAN puts rutile above anatase, and hcp Co above bcc.", "The gap in r²SCAN+rVV10 is typically 20 to 30% too narrow, by our tests."], "caution": "Some of these results are doubtful; see the notes after them.", "structure": {"cell": {"a": 4.208, "c": 6.791}, "sites": [["Mg", "2b", "1/3", "2/3", 0], ["Se", "2b", "1/3", "2/3", 0.3787]], "relaxed_in": "r²SCAN+rVV10", "starting_structure": "a calculated one from the Materials Project"}, "values": {"energy_to_exchange_two_nearby_atoms_eV": null}, "ground_state": {"method": "r²SCAN+rVV10", "program": "dft", "energy_above_hull_meV_per_atom": 19, "magnetic_order": "none"}, "notes_on_the_results": {"notes": ["Its energy isn't settled. No pair that was calculated stays exchanged: on relaxing, an atom goes back to its own site.", "The remaining notes are on the crystal's structure and ground state.", "The crystal lies 19 meV per atom above another structure of this formula, a measured one (COD 9008673) in space group Fm-3m."]}, "run_times": {"this_property": ["The learned potential PET-OMat, relaxations of a supercell with an antisite pair, 2 runs (72 atoms, 1 defect position): 19 to 58 s each on 16 vCPUs.", "r²SCAN+rVV10 relaxation in a fixed cell, 2 runs (72 atoms, 2×2×2 k-mesh): 15 min (17 steps) and 15 min (23 steps) on 16 vCPUs (AMD EPYC).", "r²SCAN+rVV10 single point, 4 runs (72 atoms, 2×2×2 k-mesh, spin-polarised): 2.6 to 4.5 min each on 16 vCPUs, summing to 16 min.", "r²SCAN+rVV10 single point, 2 runs (4 atoms): 6 s (144 k-points) and 7 s (324 k-points) on 4 vCPUs (Intel Xeon).", "Together these used 12 vCPU-hours.", "Its runs, timed or not, include those on the perfect crystal."]}}